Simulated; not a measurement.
{"formula": "FeCo2", "space_group": "P-3m1", "property": "magnetic moments under pressure", "method": {"name": "r²SCAN, from cells of slightly less and more volume with the shape and atoms relaxed, at 0 K", "program": "dft", "known_error": "In our tests of r²SCAN on three strongly magnetic metals, the net moment's fall with pressure was within 12% of the measured one in two of them, but three times too small in YFe₂, and in 29 crystals whose d ln m/d ln V was 1 or more, another meta-GGA found no magnetic order in half, and typically differed by a factor of two in the rest."}, "notes": ["The remaining notes are on the crystal's structure and ground state.", "r²SCAN puts the magnetic metals Cr, Fe and Co too low in energy beside many of their compounds, so one that has been made can seem unstable, most of all where that element is among its competing phases.", "r²SCAN can give a metal moments that are too large, or that the real one lacks, and can choose the wrong order."], "caution": "The crystal's structure or ground state is in some doubt; see the notes after the results.", "values": {"log_moment_slope_with_log_volume": 0.39, "hydrostatic_bulk_modulus_GPa": 202}, "structure": {"cell": {"a": 3.992, "c": 4.891}, "sites": [["Fe", "2d", "1/3", "2/3", 0.1689], ["Co", "1a", 0, 0, 0], ["Co", "1b", 0, 0, 0.5], ["Co", "2d", "1/3", "2/3", 0.6682]], "relaxed_in": "r²SCAN", "starting_structure": "a calculated one from the Alexandria database"}, "ground_state": {"method": "r²SCAN", "program": "dft", "energy_above_hull_meV_per_atom": 22, "magnetic_order": "ferromagnetic"}, "notes_on_the_results": {"notes": ["With 2% less and more volume (steps of 0.02 in ln V), and the shape and atoms relaxed, in the same magnetic order, the pressure changes by +4.26 and −3.83 GPa, which is a bulk modulus of 202 GPa. Each 1% of volume changes a by 0.34% and c by 0.33%.", "The integral of the spin density's size, which is 2.49 μB per atom, changes by −0.75% when squeezed and by +0.80% when stretched, so d ln m/d ln V is 0.39. The net moment changes by −0.037 and +0.043 μB per formula unit.", "The remaining notes are on the crystal's structure and ground state.", "Another structure of this formula, one from Alexandria in space group P4/mmm, lies 10 meV per atom below the crystal."]}, "run_times": {"this_property": ["r²SCAN relaxation in a fixed cell, 5 runs (6 atoms, 1,470 k-points, spin-polarised): from 11 s to 17 s (both of those: 1 step) on 16 vCPUs, summing to 63 s."]}}